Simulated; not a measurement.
{"formula": "ZrSe2", "space_group": "P-3m1", "property": "shifts of the vibrations at Γ with pressure", "method": {"name": "harmonic modes at Γ, from force constants by displacements in r²SCAN+rVV10, in cells with 2% less and more volume, with the shape and atoms relaxed", "program": "The DFT code, with our own scripts for the modes and their slopes", "known_error": "In our tests on 14 insulators without moments, half of 62 measured slopes, all under 10 cm⁻¹ per GPa, were met within 0.4, and nine in ten within 1.1."}, "notes": ["A Grüneisen parameter is −d ln ν/d ln V, and a slope is that times the frequency over the bulk modulus, both at zero pressure and 0 K.", "In our tests, two codes' Grüneisen parameters differed by up to 0.15 for lines above 170 cm⁻¹, and mostly by up to 0.4 for those from 90 to 150, and none under 90 was compared. For a line near 90 cm⁻¹ that pressure softens fast, they were −5.9 and −4.4.", "Polar modes are taken at their transverse frequencies."], "caution": "The crystal's structure or ground state is in some doubt; see the notes after the results.", "structure": {"cell": {"a": 3.788, "c": 6.183}, "sites": [["Zr", "1a", 0, 0, 0], ["Se", "2d", "1/3", "2/3", 0.2537]], "relaxed_in": "r²SCAN+rVV10", "starting_structure": "a calculated one from the Materials Project"}, "values": {"highest_mode_slope_cm-1_per_GPa": 3.2, "highest_mode_gruneisen_parameter": 0.37, "least_gruneisen_parameter_of_modes_from_50_cm-1": 0.37, "modes": [{"frequency_cm-1": 113, "symmetry": "Eu", "allowed_in": "infrared", "gruneisen_parameter": 0.9, "slope_cm-1_per_GPa": 3.6, "kinetic_energy_and_motion": "Zr 63%, Se 37%; stretches Zr–Se"}, {"frequency_cm-1": 149, "symmetry": "Eg", "allowed_in": "Raman", "gruneisen_parameter": 0.4, "slope_cm-1_per_GPa": 2.0, "kinetic_energy_and_motion": "Se 100%"}, {"frequency_cm-1": 195, "symmetry": "A1g", "allowed_in": "Raman", "gruneisen_parameter": 0.69, "slope_cm-1_per_GPa": 4.7, "kinetic_energy_and_motion": "Se 100%"}, {"frequency_cm-1": 251, "symmetry": "A2u", "allowed_in": "infrared", "gruneisen_parameter": 0.37, "slope_cm-1_per_GPa": 3.2, "kinetic_energy_and_motion": "Zr 63%, Se 37%; stretches Zr–Se"}], "bulk_modulus_GPa": 29, "percent_change_of_axes_for_1_percent_of_volume": {"a": 0.15, "c": 0.69}}, "ground_state": {"method": "r²SCAN+rVV10", "program": "dft", "energy_above_hull_meV_per_atom": 0, "magnetic_order": "none"}, "notes_on_the_results": {"notes": ["A separate calculation of its harmonic spectrum, by frozen waves, found no imaginary mode at its own wavevectors.", "The remaining notes are on the crystal's structure and ground state.", "At its size, the gap in r²SCAN+rVV10 is typically 20 to 40% too narrow, by our tests, and can be under half the real one."]}, "run_times": {"this_property": ["r²SCAN+rVV10 relaxation in a fixed cell, 5 runs (3 atoms, 576 k-points): from 20 s (1 step) to 40 s (3 steps) on 4 vCPUs, summing to 2.6 min.", "r²SCAN+rVV10 finite-difference Γ-point phonons with their ground state, 3 runs (3 atoms, 320 k-points): 16 to 42 s each on 16 vCPUs, summing to 75 s.", "Together these used 30 vCPU-minutes."]}}